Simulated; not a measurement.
{"formula": "KYHP3O10", "space_group": "P-1", "property": "refractive index and optical absorption", "method": {"name": "r²SCAN by independent particles, moved to HSE06's gap, without excitons, local fields, phonons or spin–orbit coupling", "program": "dft", "known_error": "In our tests on 54 crystals with direct gaps over 1.2 eV, it missed the refractive index measured below the gap by 3% on average, while Abbe numbers were about a quarter too high, and absorption near the edge was often only half the measured."}, "notes": ["The onsets share the error of HSE06's gap. In our tests on 19 crystals other than halides to which it gave over 6 eV, HSE06 missed the measured gap, mostly an edge of absorption, by 0.65 eV on average, and was usually too narrow.", "The remaining notes are on the crystal's structure and ground state.", "The gap in r²SCAN is typically 20 to 30% too narrow, by our tests."], "values": {"refractive_index_at_long_wavelengths": 1.6, "electronic_permittivity": 2.55, "refractive_index_at_589_nm": 1.61, "refractive_index_at_589_nm_by_polarisation": {"at 57° from b": 1.6, "at 26° from a": 1.61, "at 36° from c": 1.62}, "birefringence_at_long_wavelengths": 0.021, "birefringence_at_589_nm": 0.022, "abbe_number": 78, "onset_of_direct_absorption_at_1_per_μm_eV": 8.16, "onset_above_band_gap_eV": 0.69, "onset_of_direct_absorption_at_10_per_μm_eV": 8.67, "direct_absorption_at_589_nm_per_μm": 0, "efficiency_of_an_ideal_solar_cell_0.5_μm_thick_by_direct_absorption_percent": 0.0}, "structure": {"cell": {"a": 6.868, "b": 7.643, "c": 8.529, "alpha": 73.44, "beta": 73.69, "gamma": 82.37}, "sites": [["K", "2i", 0.2047, 0.2155, 0.0402], ["Y", "2i", 0.2244, 0.1279, 0.5112], ["H", "2i", 0.3152, 0.7031, 0.0763], ["P", "2i", 0.1471, 0.536, 0.6357], ["P", "2i", 0.3306, 0.7302, 0.8111], ["P", "2i", 0.3317, 0.8104, 0.3411], ["O", "2i", 0.0441, 0.3462, 0.3405], ["O", "2i", 0.1338, 0.9303, 0.3734], ["O", "2i", 0.1352, 0.334, 0.6718], ["O", "2i", 0.1942, 0.8939, 0.7557], ["O", "2i", 0.2581, 0.6456, 0.0061], ["O", "2i", 0.2825, 0.5609, 0.7514], ["O", "2i", 0.282, 0.6013, 0.4463], ["O", "2i", 0.4175, 0.8066, 0.1606], ["O", "2i", 0.4451, 0.2471, 0.2476], ["O", "2i", 0.469, 0.87, 0.4266]], "relaxed_in": "r²SCAN", "starting_structure": "a calculated one from the Materials Cloud three-dimensional crystals database, as copied in the data set Massive Atomic Diversity"}, "ground_state": {"method": "r²SCAN", "program": "dft", "energy_above_hull_meV_per_atom": 0, "magnetic_order": "none"}, "notes_on_the_results": {"notes": ["Every transition is moved up by 1.11 eV, which makes the least direct gap 7.54 eV, as in HSE06. The band gap in HSE06 is 7.47 eV, and without phonons nothing is absorbed between the two.", "The transition across r²SCAN's least direct gap, at Γ, is weak: its Kane energy 2|p|²/m is 0.02 eV, as a mean over polarisations. The first transition at that point whose mean Kane energy is 1 eV or more lies 1.22 eV higher.", "Direct absorption that is under 1 per μm, but can still matter in a thick piece, begins at the least direct gap of 7.54 eV.", "Some polarisation reaches 1 per μm at 8.02 eV, and at 8.28 eV all of them do, a spread of 0.27 eV. The first polarisation lies at 41° from c and the last at 25° from b, 64° apart.", "Up to 15 eV, the mean ε₂, smoothed, has a peak of 3.3 at 11.8 eV."]}, "run_times": {"this_property": ["HSE06 single point with band energies (32 atoms, 12 k-points, bands at 4 k-points): 21 s on 16 vCPUs (AMD EPYC).", "r²SCAN single point with independent-particle optics, 2 runs (32 atoms, 45 k-points): 18 s (1 k-point for the optics, 73 empty bands) and 5.4 min (107 empty bands) on 16 vCPUs (AMD EPYC).", "Together these used 97 vCPU-minutes."]}}